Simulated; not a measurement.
{"formula": "NaIn(TeO3)2", "space_group": "Pbca", "property": "relaxed structure and ground state", "method": {"name": "LDA", "program": "dft", "in_general": "The crystal is relaxed with density functional theory in a plane-wave PAW code, using LDA, the local density approximation, with spin. DFT starts from a learned potential's guess (PET-MAD or PET-OMat) where that lies near the starting structure, and from the starting structure too where the guess goes far. A few collinear magnetic orders are tried wherever a moment survives, and the relaxation keeps the starting symmetry unless such an order lowers it. All this is at 0 K, for perfectly ordered crystals, without zero-point energy, spin–orbit coupling, a Hubbard U or long-range dispersion forces.", "caveats": ["Its PAW files were made for PBE, and in tests two programs' LDA formation energies typically differed by 0.01 eV per atom, and by 0.02 in oxides."]}, "structure": {"cell": {"a": 7.927, "b": 13.419, "c": 10.626}, "sites": [["Na", "8c", 0.1102, 0.136, 0.2652], ["In", "8c", 0.2098, 0.0145, 0.0018], ["Te", "8c", 0.0401, 0.0878, 0.7221], ["Te", "8c", 0.1434, 0.7445, 0.0138], ["O", "8c", 0.003, 0.515, 0.627], ["O", "8c", 0.0844, 0.731, 0.6806], ["O", "8c", 0.1001, 0.5326, 0.1356], ["O", "8c", 0.1555, 0.1702, 0.0491], ["O", "8c", 0.1907, 0.565, 0.8283], ["O", "8c", 0.2354, 0.1389, 0.4712]], "relaxed_in": "LDA", "starting_structure": "a measured one from the Crystallography Open Database", "before_relaxation": {"space_group": "Pbca", "cell": {"a": 8.265, "b": 13.568, "c": 10.673}, "sites": [["Na", "8c", 0.1225, 0.145, 0.2648], ["In", "8c", 0.2052, 0.013, 0.0023], ["Te", "8c", 0.0307, 0.0799, 0.7187], ["Te", "8c", 0.1513, 0.7446, 0.0192], ["O", "8c", 0.0008, 0.5136, 0.6263], ["O", "8c", 0.1062, 0.7336, 0.6857], ["O", "8c", 0.1076, 0.533, 0.1338], ["O", "8c", 0.1596, 0.1678, 0.0417], ["O", "8c", 0.1824, 0.5548, 0.8313], ["O", "8c", 0.2391, 0.139, 0.4761]]}}, "values": {"volume_Å3_per_atom": 14.13, "density_g_per_cm3": 5.75, "formation_energy_eV_per_atom": -1.573, "band_gap_eV": 2.91, "least_direct_gap_eV": 2.93, "magnetic_order": "none"}, "measured": ["Measured at 298 K: a = 8.265 Å, b = 13.568 Å and c = 10.673 Å (Bae et al., Inorganic Chemistry, 2014; COD 4341254). The relaxed volume is 5.6% smaller. In the measured cell, the relaxed fractional coordinates put every atom within 0.20 Å of its measured place."], "notes_on_the_results": {"notes": ["Relaxed NaIn(TeO₃)₂: space group Pbca, 80 atoms in the primitive cell, 14.13 Å³ per atom, 5.75 g/cm³", "Neighbours: Na has 8 O at 2.37 to 3.14 Å. In has 6 O at 2.09 to 2.19 Å [InO₆ octahedron, angles 75 to 107°]. Te1 has 5 O (3 at 1.91 to 1.93 and 2 at 2.39 to 2.43 Å) [TeO₃ trigonal pyramid]. Te2 has 3 O (1 at 1.86, 1 at 1.89 and 1 at 1.92 Å) [TeO₃ trigonal pyramid]. O1 has 1 Te at 1.91 Å, 2 In at 2.15 and 2.17 Å and 1 Na at 2.64 Å. O2 has 2 Te at 1.86 and 2.39 Å and 2 Na at 2.43 and 3.14 Å. O3 has 1 Te at 1.92 Å, 1 In at 2.09 Å (Te–O–In 114°) and 2 Na at 2.41 and 3.02 Å. O4 and O6 have 1 Te at 1.89 to 1.92 Å, 1 In at 2.13 to 2.19 Å and 1 Na at 2.37 to 2.40 Å. O5 has 2 Te at 1.93 and 2.43 Å, 1 In at 2.12 Å and 1 Na at 2.85 Å. The shortest Na–Te distance is 3.23 Å, Na–In 3.33 Å, In–In 3.35 Å and Na–Na 3.98 Å.", "Formation energy: −1.573 eV per atom, from bcc Na (space group Im-3m), tetragonal In (space group I4/mmm), trigonal Te (space group P3_121) and O₂ molecules.", "Magnetism: no moments survive from a start with parallel spins.", "Band gap (LDA): 2.91 eV, indirect, from the zone-boundary point k = (0, 0, 0.5) to Γ. At their nearest, the two edges' k-points lie 0.30 Å⁻¹ apart. The least direct gap is 2.93 eV, at Γ. Here k is in the reciprocal axes of the conventional cell."]}, "run_times": {"this_calculation": ["The learned potential PET-MAD, first guess at the structure, which DFT may not use (80 atoms): 17 s on 4 vCPUs (AMD EPYC).", "LDA single point, 2 runs (80 atoms): 44 s (54 k-points) and 52 s (12 k-points, spin-polarised) on 16 vCPUs.", "LDA relaxation (80 atoms, 12 k-points, 8 steps): 39 s on 16 vCPUs (AMD EPYC).", "LDA single point with band energies, 2 runs (80 atoms, 12 k-points): 26 s (bands at 15 k-points) and 37 s (bands at 29 k-points) on 16 vCPUs.", "Together these used 54 vCPU-minutes."]}}